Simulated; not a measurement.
{"formula": "Rb2TcCl4F2", "space_group": "C2/m", "property": "magnetic ground state among collinear orders", "method": {"name": "r²SCAN+rVV10", "program": "dft", "known_error": "On insulators without a U in our tests, it told rightly whether a magnet has a net moment or is an antiferromagnet in 124 of 135, missed measured ordered moments by 0.4 μB on average, and gave an order to 9 of 22 that really have none. Its competing phases and elements may have used any of our builds. Put on one zero, their energies agreed within 0.13 meV per atom in nine of ten, but about one magnetic run in fifty ended in another state."}, "notes": ["The moments are spins alone, and a site's is that within a sphere whose radius is about 0.4 of its atom's shortest bond. That holds only a third to three quarters of a 4d or 5d ion's spin.", "Without a U, the gap in r²SCAN+rVV10 of a compound with moments on an open d shell can be several times too narrow."], "caution": "Some of these results are doubtful; see the notes after them.", "values": {"magnetic_order": "antiferromagnetic", "kind_of_order_is_decided_in_this_method": true, "net_moment_μB_per_formula_unit": 0.0, "site_moments_μB": {"Tc": [1.65, -1.65], "Cl": [0.04, -0.04], "F": [0.09, -0.09]}, "list_of_orders": [{"order": "the ground state's order (spins opposed in all of the Tc–Tc pairs at 5.60 Å and half at 6.56 Å)", "energy_meV_per_magnetic_atom": -6.3}, {"order": "spins opposed in none of the Tc–Tc pairs at 5.60 Å and half at 6.56 Å", "energy_meV_per_magnetic_atom": -4.3}, {"order": "spins opposed in all of the Tc–Tc pairs at 5.60 Å and all at 6.56 Å", "energy_meV_per_magnetic_atom": -3.8}, {"order": "spins opposed in all of the Tc–Tc pairs at 5.60 Å and none at 6.56 Å", "energy_meV_per_magnetic_atom": -1.9}, {"order": "parallel spins", "energy_meV_per_magnetic_atom": 0}]}, "structure": {"cell": {"a": 11.186, "b": 6.862, "c": 5.602, "beta": 101.32}, "sites": [["Rb", "4i", 0.3306, 0, 0.6742], ["Tc", "2a", 0, 0, 0], ["Cl", "8j", 0.0947, 0.2448, 0.8056], ["F", "4i", 0.1399, 0, 0.2668]], "relaxed_in": "r²SCAN+rVV10", "starting_structure": "a calculated one from the Alexandria database"}, "ground_state": {"method": "r²SCAN+rVV10", "program": "dft", "energy_above_hull_meV_per_atom": 45}, "notes_on_the_results": {"notes": ["By their coarse meshes of k-points, the list's energies can be several meV off.", "Spins are opposed in all of the Tc–Tc pairs at 5.60 Å and in half at 6.56 Å. The spins form alternating (1 1 −1) layers, 4.2 Å apart.", "This is the lowest state found from seven collinear starts. The list's distances and energies, per Tc, are from rougher runs with fewer k-points, on the structure relaxed from parallel spins. With the full k-points, and relaxed only where that promised a gain, this state lies 6.2 meV per Tc below parallel spins. Relaxing this order promised next to no gain, so its structure is the one to which the parallel start relaxed. The list leaves out further states, from −1.8 up."]}}